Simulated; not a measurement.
{"formula": "LiCoAsO4", "space_group": "P2_1/m", "property": "relaxed structure and formation energy", "method": {"name": "r²SCAN+U (U = 2.3 eV on Co)", "program": "dft", "known_error": "On oxides and halides with a U in our tests, it missed measured formation enthalpies by 0.03 eV per atom and volumes by 1% on average. Its competing phases and elements may have used any of our builds. Put on one zero, their energies agreed within 0.13 meV per atom in nine of ten, but about one magnetic run in fifty ended in another state."}, "notes": ["A learned potential took the relaxation's first steps, and DFT finished it. No distortion of lower symmetry was looked for, except any that an order of spins or orbitals brings, so the crystal may be unstable against one.", "The hull is built from a list of measured and predicted phases of these elements, in the same method. Most of those were relaxed by a learned potential and then loosely by DFT, which in a few left the potential's cell as it was.", "The energies of the metals with a U, and of O₂, F₂ and Cl₂, each have a shift that is fitted to measured formation enthalpies.", "A label such as O1 counts that element's sites, in the structure's order.", "The formation energy is relative to bcc Li, Co's fitted energy, black As (not its usual form) and O₂'s fitted energy.", "Its gap is called direct or indirect in the zone of the magnetic cell, which is twice as large as the crystal's primitive cell and folds its bands.", "In our tests on oxides, the gap in r²SCAN with a U missed measured ones by 0.5 eV on average, and was about as often too wide as too narrow.", "r²SCAN+U can choose the wrong magnetic order, or give one to a crystal that really has none.", "With a U, an order of the d orbitals can distort a crystal far more than it really does."], "caution": "Some of these results are doubtful; see the notes after them.", "structure": {"cell": {"a": 5.085, "b": 6.247, "c": 5.094, "beta": 113.02}, "sites": [["Li", "2e", 0.3347, 0.25, 0.6658], ["Co", "2a", 0, 0, 0], ["As", "2e", 0.6512, 0.25, 0.3515], ["O", "2e", 0.2865, 0.25, 0.2456], ["O", "2e", 0.7613, 0.25, 0.7168], ["O", "4f", 0.2394, 0.528, 0.7604]], "relaxed_in": "r²SCAN+U (U = 2.3 eV on Co)", "before_relaxation": {"source": "a calculated one from the Alexandria database", "space_group": "Cmcm", "cell": {"a": 5.688, "b": 8.593, "c": 6.348}, "sites": [["Li", "4c", 0, 0.3349, 0.25], ["Co", "4a", 0, 0, 0], ["As", "4c", 0, 0.6516, 0.25], ["O", "8f", 0, 0.2365, 0.5273], ["O", "8g", 0.2376, 0.5216, 0.25]]}}, "values": {"formation_energy_eV_per_atom": -1.713, "energy_above_hull_meV_per_atom": 0, "band_gap_eV": 3.12, "gap_is_direct": false, "least_direct_gap_eV": 3.25, "density_g_per_cm3": 4.57, "volume_Å3_per_atom": 10.64, "magnetic_order": "antiferromagnetic", "kind_of_order_is_decided_in_this_method": true, "net_moment_μB_per_formula_unit": 0.0, "dimensions_of_bonding": 3, "is_polar": false, "nearest_neighbours_Å": {"As–O": 1.67, "Li–O": 1.91, "Co–O": 2.04}, "neighbours": {"Li": "4 O (2 at 1.91, 1 at 2.06 and 1 at 2.08 Å) [LiO₄, with angles of 80, 109 and 130°]", "Co": "6 O (2 at 2.04, 2 at 2.15 and 2 at 2.17 Å) [CoO₆ octahedron, angles 87 to 93°]", "As": "4 O (2 at 1.67 and 2 at 1.72 Å) [AsO₄ tetrahedron, angles 101 to 112°]", "O1": "1 As at 1.72 Å, 1 Li at 2.06 Å and 2 Co at 2.17 Å", "O2": "1 As at 1.72 Å, 1 Li at 2.08 Å and 2 Co at 2.15 Å", "O3": "1 As at 1.67 Å, 1 Li at 1.91 Å and 1 Co at 2.04 Å"}, "shortest_distances_of_other_pairs_Å": {"Co–Co": 3.12, "Li–Co": 3.24}, "lowest_mixture_of_other_formulas": [{"formula": "Co3(AsO4)2", "space_group": "P2_1/c", "share_of_atoms": 0.619, "formation_energy_eV_per_atom": -1.437, "structure_is_from": "the Materials Project"}, {"formula": "Li3AsO4", "space_group": "Pmn2_1", "share_of_atoms": 0.381, "formation_energy_eV_per_atom": -2.161, "structure_is_from": "the Materials Project"}], "energy_above_that_mixture_meV_per_atom": 0}, "notes_on_the_results": {"notes": ["The crystal's structure is within 0.1 Å of space group Cmcm.", "The crystal's relaxation began in space group Cmcm with 14 atoms in the primitive cell, and didn't keep that symmetry.", "Through its 4 O, Li shares an edge with 1 As, and corners with 6 Co and 2 As. Through its 6 O, Co shares edges with 2 Co, and corners with 6 Li and 6 As. Through its 4 O, As shares an edge with 1 Li, and corners with 2 Li and 6 Co.", "Another structure of this formula, one from the Materials Project in space group Pnma, lies 6 meV per atom above the crystal.", "Occupations of the d shells' natural orbitals, out of 1 for each spin, with U = 2.3 eV on Co: Co, majority 1.00 × 3, 0.99 × 2 and minority 1.00, 0.99, 0.11, 0.09, 0.04.", "The electrons with a U may settle in several states, and this is the lowest that a search found in this cell. The orbitals with a U have less symmetry than the starting structure, and the atoms were free to follow."]}, "run_times": {"relaxation_and_ground_state": ["The learned potential PET-OMat, first guess at the structure, which DFT may not use (14 atoms): 10 s on 4 vCPUs (AMD EPYC).", "r²SCAN+U single point, 25 runs: from 12 s (14 atoms, 48 k-points, light settings) to 57 s (28 atoms, 24 k-points, spin-polarised, light settings) on 4 vCPUs (Intel Xeon), summing to 13 min.", "r²SCAN+U single point (28 atoms, 144 k-points, spin-polarised): 31 s on 16 vCPUs (Intel Xeon).", "r²SCAN+U search for the lowest filling of the orbitals, 3 runs (spin-polarised, light settings): from 42 s (28 atoms, 12 k-points) to 6.5 min (14 atoms, 3×3×3 k-mesh) on 4 vCPUs (Intel Xeon), summing to 13 min.", "r²SCAN+U relaxation, 5 runs (14 atoms, spin-polarised): from 14 s (60 k-points, 2 steps) to 35 s (60 k-points, 5 steps) on 16 vCPUs (Intel Xeon), summing to 1.9 min.", "r²SCAN+U single point with band energies, 2 runs (28 atoms, 144 k-points, spin-polarised): 38 s (bands at 25 k-points) and 52 s (bands at 96 k-points) on 16 vCPUs (Intel Xeon).", "Together these used 2.8 vCPU-hours."]}}